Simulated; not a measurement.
{"formula": "Hf2TiNi3PdAs4", "space_group": "Pm", "property": "relaxed structure and formation energy", "method": {"name": "r²SCAN", "program": "dft", "known_error": "On compounds other than oxides and halides in our tests, it missed measured formation enthalpies by 0.06 eV per atom and volumes by 1.6% on average. Its competing phases and elements may have used any of our builds. Put on one zero, their energies agreed within 0.13 meV per atom in nine of ten, but about one magnetic run in fifty ended in another state."}, "notes": ["A learned potential took the relaxation's first steps, and DFT finished it. No distortion of lower symmetry was looked for, except any that an order of spins or orbitals brings, so the crystal may be unstable against one.", "The values with spin–orbit coupling rest on a further run, with no atom moved. All the others leave it out.", "The hull is built from a list of measured and predicted phases of these elements, in the same method. Most of those were relaxed by a learned potential and then loosely by DFT, which in a few left the potential's cell as it was.", "In our tests the cohesive energies of 22 transition metals missed by 0.4 eV per atom on average, and a compound carries its elements' errors in proportion.", "The states at the Fermi level are averaged over about 0.1 eV.", "A label such as Hf1 counts that element's sites, in the structure's order.", "The formation energy is relative to hcp Hf, ω-Ti (lower in r²SCAN than its usual form), ferromagnetic fcc Ni, fcc Pd (ferromagnetic in r²SCAN, unlike the real metal; the moments lower that metal by about 10 meV per Pd atom) and black As (not its usual form).", "Our list of phases has no other structure of this formula, so none was compared."], "structure": {"cell": {"a": 6.438, "b": 3.779, "c": 7.186, "beta": 90.76}, "sites": [["Hf", "1a", 0, 0, 0], ["Hf", "1a", 0.4945, 0, 0.8528], ["Ti", "1b", 0.557, 0.5, 0.4761], ["Ni", "1a", 0.4183, 0, 0.225], ["Ni", "1a", 0.8826, 0, 0.6163], ["Ni", "1b", 0.6644, 0.5, 0.1098], ["Pd", "1b", 0.1766, 0.5, 0.7262], ["As", "1a", 0.2741, 0, 0.519], ["As", "1a", 0.7867, 0, 0.3031], ["As", "1b", 0.2844, 0.5, 0.0778], ["As", "1b", 0.7814, 0.5, 0.789]], "relaxed_in": "r²SCAN", "before_relaxation": {"source": "a calculated one from the Open Quantum Materials Database", "space_group": "Pm", "cell": {"a": 6.454, "b": 3.798, "c": 7.275, "beta": 90.66}, "sites": [["Hf", "1a", 0, 0, 0], ["Hf", "1a", 0.4945, 0, 0.8574], ["Ti", "1b", 0.5609, 0.5, 0.4795], ["Ni", "1a", 0.4186, 0, 0.229], ["Ni", "1a", 0.8855, 0, 0.6147], ["Ni", "1b", 0.6647, 0.5, 0.1146], ["Pd", "1b", 0.1799, 0.5, 0.7289], ["As", "1a", 0.2775, 0, 0.5231], ["As", "1a", 0.7888, 0, 0.3038], ["As", "1b", 0.2833, 0.5, 0.0839], ["As", "1b", 0.7822, 0.5, 0.7896]]}}, "values": {"formation_energy_eV_per_atom": -0.769, "energy_above_hull_meV_per_atom": 33, "cohesive_energy_eV_per_atom": 5.04, "band_gap_eV": 0.0, "states_at_fermi_level_per_eV_per_atom": 0.17, "unenhanced_sommerfeld_coefficient_mJ_per_K2_per_mol_of_atoms": 0.4, "density_g_per_cm3": 9.38, "volume_Å3_per_atom": 15.89, "magnetic_order": "none", "formation_energy_with_spin_orbit_eV_per_atom": -0.768, "band_gap_with_spin_orbit_eV": 0.0, "states_at_fermi_level_with_spin_orbit_per_eV_per_atom": 0.17, "dimensions_of_bonding": 3, "is_polar": true, "nearest_neighbours_Å": {"Ni–As": 2.32, "Pd–As": 2.49, "Hf–As": 2.59, "Ti–As": 2.65}, "neighbours": {"Hf1": "5 As (1 at 2.59, 2 at 2.68 and 2 at 2.79 Å), 4 Ni (1 at 2.85, 2 at 2.98 and 1 at 3.12 Å), 2 Pd at 2.97 Å and 2 Hf at 3.37 and 3.41 Å", "Hf2": "5 As (2 at 2.69, 1 at 2.77 and 2 at 2.84 Å), 4 Ni (1 at 2.73, 2 at 2.85 and 1 at 3.04 Å), 2 Pd at 2.92 Å, 2 Ti at 3.33 Å and 2 Hf at 3.37 and 3.41 Å [1 more As at 3.72 Å]", "Ti": "5 As (2 at 2.65, 1 at 2.66 and 2 at 2.71 Å), 5 Ni (1 at 2.73, 2 at 2.75 and 2 at 2.99 Å), 1 Pd at 3.06 Å and 2 Hf at 3.33 Å [1 more As at 3.34 Å]", "Ni1": "4 As (1 at 2.32, 2 at 2.33 and 1 at 2.43 Å), 2 Ni at 2.61 Å, 2 Hf at 2.73 and 3.12 Å and 2 Ti at 2.75 Å [NiAs₄ tetrahedron, angles 101 to 117°]", "Ni2": "4 As (1 at 2.33, 2 at 2.36 and 1 at 2.62 Å), 2 Pd at 2.78 Å, 2 Hf at 2.85 and 3.04 Å and 2 Ti at 2.99 Å [NiAs₄ tetrahedron, uneven bonds, angles 89 to 116°]", "Ni3": "4 As (1 at 2.43, 1 at 2.45 and 2 at 2.47 Å), 2 Ni at 2.61 Å, 1 Ti at 2.73 Å and 4 Hf (2 at 2.85 and 2 at 2.98 Å) [NiAs₄ tetrahedron, angles 100 to 116°]", "Pd": "4 As (2 at 2.49, 1 at 2.59 and 1 at 2.61 Å), 2 Ni at 2.78 Å, 4 Hf (2 at 2.92 and 2 at 2.97 Å) and 1 Ti at 3.06 Å [PdAs₄ tetrahedron, angles 95 to 121°]", "As1": "2 Ni at 2.32 and 2.62 Å, 2 Pd at 2.49 Å, 2 Ti at 2.65 Å and 1 Hf at 2.77 Å", "As2": "4 Ni (1 at 2.33, 1 at 2.43 and 2 at 2.47 Å), 1 Hf at 2.59 Å and 2 Ti at 2.71 Å", "As3": "3 Ni (2 at 2.33 and 1 at 2.45 Å), 1 Pd at 2.61 Å and 4 Hf (2 at 2.68 and 2 at 2.84 Å)", "As4": "3 Ni (2 at 2.36 and 1 at 2.43 Å), 1 Pd at 2.59 Å, 1 Ti at 2.66 Å and 4 Hf (2 at 2.69 and 2 at 2.79 Å)"}, "shortest_distances_of_other_pairs_Å": {"Ti–Ti": 3.78, "Pd–Pd": 3.78}, "lowest_mixture_of_other_formulas": [{"formula": "Hf3Ni3As4", "space_group": "I-43d", "share_of_atoms": 0.498, "formation_energy_eV_per_atom": -0.851, "structure_is_from": "Alexandria"}, {"formula": "Ti3Ni4As4", "space_group": "Pm", "share_of_atoms": 0.333, "formation_energy_eV_per_atom": -0.76, "structure_is_from": "OQMD"}, {"formula": "HfPd5As", "space_group": "P4/mmm", "share_of_atoms": 0.084, "formation_energy_eV_per_atom": -0.684, "structure_is_from": "Alexandria"}, {"formula": "Hf3Pd4As4", "space_group": "Pm", "share_of_atoms": 0.075, "formation_energy_eV_per_atom": -0.847, "structure_is_from": "OQMD"}, {"formula": "NiPd2As2", "space_group": "Ibam", "share_of_atoms": 0.01, "formation_energy_eV_per_atom": -0.381, "structure_is_by_analogy": true}], "energy_above_that_mixture_meV_per_atom": 33}, "notes_on_the_results": {"notes": ["Through its 5 As, Hf1 shares edges with 4 Hf, 4 Ni and 2 Pd, and corners with 4 Hf (Hf–As–Hf 133 to 137°), 4 Ti and 8 Ni. Through its 5 As, Hf2 shares edges with 4 Hf, 2 Ti, 4 Ni and 2 Pd, and corners with 4 Hf (Hf–As–Hf 133 to 137°), 6 Ni and 2 Pd. Through its 5 As, Ti shares edges with 2 Hf, 2 Ti, 5 Ni and 1 Pd, and corners with 4 Hf, 5 Ni and 3 Pd. Through its 4 As, Ni1 shares edges with 2 Hf, 2 Ti and 2 Ni, and corners with 6 Hf, 4 Ni (Ni–As–Ni 109 to 130°) and 4 Pd. Through its 4 As, Ni2 shares edges with 2 Hf, 2 Ti and 2 Pd, and corners with 6 Hf, 2 Ti and 8 Ni (Ni–As–Ni 107 to 130°). Through its 4 As, Ni3 shares edges with 4 Hf, 1 Ti and 2 Ni, and corners with 2 Hf, 3 Ti, 6 Ni (Ni–As–Ni 100 to 129°) and 2 Pd. Through its 4 As, Pd shares edges with 4 Hf, 1 Ti and 2 Ni, and corners with 2 Hf, 3 Ti, 6 Ni and 2 Pd (Pd–As–Pd 99°).", "No lower state came from starting with parallel or opposed spins.", "It has no gap, as the valence and conduction bands overlap, by at least 0.25 eV.", "With spin–orbit coupling it has no gap, as the valence and conduction bands overlap by at least 0.24 eV. Without it there is none, as they overlap by at least 0.25 eV. The two overlaps come from different k-points, so a change in them needn't all be the coupling's."]}, "run_times": {"relaxation_and_ground_state": ["The learned potential PET-OMat, first guess at the structure, which DFT may not use (11 atoms): 7 s on 4 vCPUs (AMD EPYC).", "r²SCAN single point, 4 runs (11 atoms): from 21 s (180 k-points, light settings) to 47 s (48 k-points, spin-polarised) on 4 vCPUs (Intel Xeon), summing to 1.9 min.", "r²SCAN single point, 8 runs: from 13 s (11 atoms, 192 k-points, spin-polarised, light settings) to 70 s (22 atoms, 96 k-points, spin-polarised, light settings) on 16 vCPUs, summing to 5.7 min.", "r²SCAN relaxation (11 atoms, 216 k-points, 5 steps): 32 s on 16 vCPUs (Intel Xeon).", "r²SCAN single point with band energies, 3 runs (11 atoms, 252 k-points): from 29 s (bands at 53 k-points) to 94 s (bands at 358 k-points) on 16 vCPUs (Intel Xeon), summing to 3.5 min.", "r²SCAN single point with band energies (11 atoms, 252 k-points, bands at 19 k-points): 74 s on 4 vCPUs (Intel Xeon).", "r²SCAN single point with density of states (11 atoms, 96 k-points, 768-point k-mesh for the density of states): 36 s on 16 vCPUs (Intel Xeon).", "r²SCAN+SOC single point with density of states (11 atoms, 96 k-points, 768-point k-mesh for the density of states): 2.2 min on 16 vCPUs (Intel Xeon).", "r²SCAN+SOC single point with band energies (11 atoms, 96 k-points, bands at 15 k-points): 51 s on 16 vCPUs (Intel Xeon).", "Together these used 3.8 vCPU-hours."]}}